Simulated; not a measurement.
{"formula": "BaSrZn2O2Te2", "space_group": "P3m1", "property": "refractive index and optical absorption", "method": {"name": "r²SCAN by independent particles, moved to HSE06's gap, without excitons, local fields, phonons or spin–orbit coupling", "program": "dft", "known_error": "In our tests on 54 crystals with direct gaps over 1.2 eV, it missed the refractive index measured below the gap by 3% on average, while Abbe numbers were about a quarter too high, and absorption near the edge was often only half the measured."}, "notes": ["If p, d or f levels of Te form a band edge, spin–orbit coupling mixes them, which can shrink the spread between polarisations.", "The onsets share the error of HSE06's gap. In our tests on 150 semiconductors to which it gave 1 to 4 eV, HSE06 missed the measured gap by 0.3 eV on average, and was up to about 1 eV too narrow in ionic ones.", "The remaining notes are on the crystal's structure and ground state.", "The gap in r²SCAN is typically 20 to 30% too narrow, by our tests.", "With spin–orbit coupling a gap in r²SCAN is usually too narrow, so it needn't be nearer the real one than the gap without."], "caution": "Some of these results are doubtful; see the notes after them.", "values": {"refractive_index_at_long_wavelengths": 2.33, "electronic_permittivity": 5.42, "refractive_index_at_589_nm": 2.48, "refractive_index_at_589_nm_by_polarisation": {"across c": 2.57, "along c": 2.28}, "birefringence_at_long_wavelengths": 0.205, "birefringence_at_589_nm": 0.285, "abbe_number": 11, "onset_of_direct_absorption_at_1_per_μm_eV": 3.0, "onset_above_band_gap_eV": 0.03, "onset_of_direct_absorption_at_10_per_μm_eV": 3.43, "direct_absorption_at_589_nm_per_μm": 0, "efficiency_of_an_ideal_solar_cell_0.5_μm_thick_by_direct_absorption_percent": 4.5}, "structure": {"cell": {"a": 4.253, "c": 12.599}, "sites": [["Ba", "1a", 0, 0, 0], ["Sr", "1b", "1/3", "2/3", 0.5003], ["Zn", "1c", "2/3", "1/3", 0.3066], ["Zn", "1c", "2/3", "1/3", 0.7916], ["O", "1c", "2/3", "1/3", 0.4566], ["O", "1c", "2/3", "1/3", 0.942], ["Te", "1a", 0, 0, 0.7074], ["Te", "1b", "1/3", "2/3", 0.222]], "relaxed_in": "r²SCAN", "starting_structure": "a calculated one from the Open Quantum Materials Database"}, "ground_state": {"method": "r²SCAN", "program": "dft", "energy_above_hull_meV_per_atom": 29, "magnetic_order": "none"}, "notes_on_the_results": {"notes": ["Every transition is moved up by 0.43 eV, which makes the least direct gap 2.96 eV, as in HSE06. That is also its band gap.", "The transition across r²SCAN's least direct gap, at Γ, is allowed: its Kane energy 2|p|²/m is 7.91 eV, as a mean over polarisations (12 across c and 0.00 along c). That is summed over the 2 transitions within about 0.03 eV of the lowest.", "Some polarisation reaches 1 per μm at 2.98 eV, and at 3.73 eV all of them do, a spread of 0.74 eV. By axis, it is first reached at 2.98 eV across c and 3.73 eV along c.", "Up to 10 eV, the mean ε₂, smoothed, has peaks of 11 at 4.5 eV and 11 at 6.6 eV.", "Sunlight (AM1.5G) offers 2.1 mA/cm² above the band gap of 2.96 eV, of which a film 500 nm thick on a mirror, with no reflection at its front, absorbs 1.8. With only the radiative loss of a perfect absorber with that gap, a film's efficiency would be 4.5%.", "Spin–orbit coupling, which is left out, narrows the least direct gap by 0.28 eV, and may move the onsets by as much. The Abbe number would be lower, with the edge so near to blue light."]}, "run_times": {"this_property": ["HSE06 single point with band energies (8 atoms, 54 k-points, bands at 2 k-points): 29 s on 16 vCPUs (AMD EPYC).", "r²SCAN single point with independent-particle optics, 2 runs (8 atoms, 144 k-points): 18 s (1 k-point for the optics, 27 empty bands) and 4.0 min (47 empty bands) on 4 vCPUs (AMD EPYC).", "Together these used 25 vCPU-minutes."]}}